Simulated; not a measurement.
{"formula": "RbLiNp2Se4", "space_group": "Cmcm", "property": "Bader charges", "method": {"name": "r²SCAN+rVV10, with Bader's analysis of the density", "program": "our DFT code", "known_error": "In our tests on over 100 crystals, our DFT code's and VASP's mean charges of an element differed by 0.01 e in the median, and by about 0.3 e at most, in perchlorates, where our DFT code's match a calculation with all the electrons."}, "notes": ["Sites are numbered by element in the order of the structure's list, and are given only where an element's atoms differ by 0.05 e or more.", "A Bader charge is not an oxidation state: in a salt it's usually smaller, and in an alloy it also counts how the atoms share the space.", "Our own script averages the atoms' charges, and gives any maximum of the density on a bond between two like atoms of a non-metal or metalloid to those atoms.", "The values leave out spin–orbit coupling.", "The remaining notes are on the crystal's structure and ground state.", "A partly filled 5f shell has several states in r²SCAN, and a calculation can end in one that is up to 0.1 eV per atom above the lowest, with another gap and another ranking of the magnetic orders.", "The ground state's moments on neptunium are the spins alone, without the orbital moments that spin–orbit coupling brings. The real moments on neptunium, and their order, may be quite different, or they may vanish.", "r²SCAN puts the filled 5f levels of neptunium too high and the empty ones too low, so the real gap may be much wider than r²SCAN's.", "With spin–orbit coupling a gap in r²SCAN+rVV10 is usually too narrow, so it needn't be nearer the real one than the gap without.", "r²SCAN+rVV10 can choose the wrong magnetic order, or give one to a crystal that really has none."], "structure": {"cell": {"a": 4.284, "b": 14.325, "c": 14.781}, "sites": [["Rb", "4c", 0, 0.1079, 0.25], ["Li", "4c", 0, 0.8338, 0.25], ["Np", "8f", 0, 0.3668, 0.0602], ["Se", "4a", 0, 0, 0], ["Se", "4c", 0, 0.4247, 0.25], ["Se", "8f", 0, 0.263, 0.6099]], "relaxed_in": "r²SCAN+rVV10", "starting_structure": "a calculated one from the Alexandria database"}, "values": {"mean_charges_e": {"Rb": 0.81, "Li": 0.87, "Np": 1.79, "Se": -1.31}, "charges_of_unlike_sites_e": {"Se1": -1.28, "Se2": -1.38, "Se3": -1.3}, "mean_basin_volumes_Å3": {"Rb": 27.7, "Li": 3.5, "Np": 22.5, "Se": 37.6}}, "ground_state": {"method": "r²SCAN+rVV10", "program": "our DFT code", "energy_above_hull_meV_per_atom": 0, "magnetic_order": "antiferromagnetic"}, "run_times": {"this_property": ["Our DFT code, r²SCAN+rVV10 single point with Bader charges (16 atoms, 96 k-points, spin-polarised): 6.7 min on 16 vCPUs (Intel Xeon)."]}}